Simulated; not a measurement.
{"formula": "BaLaCrO4", "space_group": "I4mm", "property": "altermagnetism and spin splitting", "method": {"name": "r²SCAN+U (U = 1 eV on Cr)", "program": "dft", "known_error": "Its classing of a given order agreed with a second analysis for all 137 antiferromagnets in our tests, so it is as sure as the calculated order and structure."}, "notes": ["In the calculated order, spins are opposed in all of the Cr–Cr pairs at 3.93 Å and in none at 5.56 Å. The real crystal's pattern can be another.", "The remaining notes are on the crystal's structure and ground state.", "In our tests on oxides, the gap in r²SCAN with a U missed measured ones by 0.5 eV on average, and was about as often too wide as too narrow.", "r²SCAN+U can choose the wrong magnetic order, or give one to a crystal that really has none."], "structure": {"cell": {"a": 3.934, "c": 12.773}, "sites": [["Ba", "2a", 0, 0, 0], ["La", "2a", 0, 0, 0.2829], ["Cr", "2a", 0, 0, 0.645], ["O", "2a", 0, 0, 0.4738], ["O", "2a", 0, 0, 0.8008], ["O", "4b", 0, 0.5, 0.1547]], "relaxed_in": "r²SCAN+U (U = 1 eV on Cr)", "starting_structure": "a calculated one from the Alexandria database"}, "values": {"is_altermagnet": false, "largest_spin_moment_within_a_sphere_μB": 2.37}, "ground_state": {"method": "r²SCAN+U", "program": "dft", "energy_above_hull_meV_per_atom": 6, "magnetic_order": "antiferromagnetic"}, "notes_on_the_results": {"notes": ["It isn't an altermagnet, since a translation takes one spin's atoms to the other's, which makes the two spins' bands the same at every k-point. None of the orders that were searched is one."]}}